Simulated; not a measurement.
{"formula": "MnFe3As4", "space_group": "Pm", "property": "magnetocrystalline anisotropy and orbital moments", "method": {"name": "r²SCAN with spin–orbit coupling, in the projected form, by second variation, summed by tetrahedra, without the spins' canting", "program": "dft", "known_error": "On 20 ferromagnetic metals in our tests, given their measured structures and orders, it had the measured easy direction for 16 and the anisotropy constant within a factor of two for 10, but another order can reverse its sign. r²SCAN has no unique form for spins that can tilt. On 60 random magnets with small cells, in the DFT code but with smearing, older PAW data and coarser k-meshes, the spin–orbit part in its multicollinear form, which we trust less, differed from the projected form's by a median of 21%, and had the other sign for 6."}, "notes": ["The anisotropy is for 0 K, and includes the dipolar energy. We haven't tested the orbital moments against measurements.", "The remaining notes are on the crystal's structure and ground state.", "r²SCAN puts the magnetic metals Cr, Fe and Co too low in energy beside many of their compounds, so one that has been made can seem unstable, most of all where that element is among its competing phases.", "r²SCAN can give a metal moments that are too large, or that the real one lacks, and can choose the wrong order."], "caution": "Some of these results are doubtful; see the notes after them.", "structure": {"cell": {"a": 5.574, "b": 3.417, "c": 6.176, "beta": 89.96}, "sites": [["Mn", "1a", 0, 0, 0], ["Fe", "1a", 0.4981, 0, 0.9134], ["Fe", "1b", 0.4858, 0.5, 0.4984], ["Fe", "1b", 0.987, 0.5, 0.4144], ["As", "1a", 0.2046, 0, 0.6279], ["As", "1a", 0.6996, 0, 0.2873], ["As", "1b", 0.2899, 0.5, 0.1359], ["As", "1b", 0.7773, 0.5, 0.7778]], "relaxed_in": "r²SCAN", "starting_structure": "a guess, made by putting other elements into another crystal's structure, and relaxing or resizing it with learned potentials"}, "values": {"anisotropy_constant_MJ_per_m3": 0.032, "anisotropy_energy_meV_per_magnetic_atom": 0.0059, "easy_axis": "[1 0 −0.16]", "hard_axis": "[0.20 0 1]", "direction_is_clear_of_the_k_point_error": false, "spin_magnetisation_T": 0.1, "orbital_moments_μB": {"spins along [1 0 −0.16]": {"Mn": 0.025, "Fe1": 0.059, "Fe2": 0.059, "Fe3": 0.059}, "spins along b": {"Mn": 0.023, "Fe1": 0.055, "Fe2": 0.055, "Fe3": 0.055}}}, "ground_state": {"method": "r²SCAN", "program": "dft", "energy_above_hull_meV_per_atom": 38, "magnetic_order": "ferrimagnetic"}, "notes_on_the_results": {"notes": ["In the calculated order, spins are opposed in all of the Fe1–Mn pairs at 2.83 Å and in all of the Fe2–Fe3 pairs at 2.84 Å. An element's sites are numbered as they come in the structure. The real crystal's pattern can be another.", "Spin–orbit coupling is added to the collinear state by second variation. In r²SCAN the spin moments within atomic spheres are Mn 3.20, Fe1 −2.21, Fe2 2.14, Fe3 −2.17, As3 −0.05 μB. The magnetic atoms are taken to be those of Mn, Fe1, Fe2 and Fe3.", "The easiest direction comes out as [1 0 −0.16]. Spins along b cost 0.0059 meV per magnetic atom more, and along [0.20 0 1], the hardest, 0.0181. The barrier between the first two is K = 0.0320 MJ/m³, to within about 0.0307 from the k-points and how they are summed. K is too near its error, so which direction is easier isn't settled.", "In meV per magnetic atom, the energy along b less that along [1 0 −0.16] is made of +0.0370 from spin–orbit coupling in second variation with smearing, +0.0030 from removing the smearing and −0.0341 from the dipolar fields between the atoms (without a sample's shape). Half the change in each element's spin–orbit energy is Mn +0.0112, Fe +0.0855, As −0.0570. That splits what two elements cause together equally between them, and would add up to the first part if second order were exact.", "Orbital moments are means over a site's atoms, projected on orthogonalised (Löwdin) atomic orbitals, in second variation, and positive where parallel to the atom's spin.", "The anisotropy field 2|K|/M would be 0.80 T and the hardness 2.00, but no field, magnetic hardness or energy product is given as a value, since K's sign isn't settled.", "The dipolar part is summed over the spin density of the run without spin–orbit coupling. It leaves out each atom's field on itself, taking an atom to be all the points that lie nearest to it. With touching spheres as the atoms, it would be −0.035 meV per magnetic atom, in place of −0.034.", "In its projected form, r²SCAN sees the spin density only along the direction that is being tested, so a tilt of the spins away from that direction has no exchange field. Symmetry lets the spins cant when they lie along some of these directions. The projected form leaves out the energy of that canting, which can exceed the whole anisotropy, and reverse its sign.", "The finest k-mesh has 9,720 points. The directions' energies are summed on it by tetrahedra, which have no smearing but converge more slowly with the k-mesh. The density, the spin and orbital moments and the elements' shares have a Gaussian smearing of 0.1 eV. The PAW data and the cutoff, of 561 eV, are the defaults of the DFT code."]}, "run_times": {"this_property": ["r²SCAN single point (8 atoms, 360 k-points, spin-polarised): 64 s on 8 vCPUs (Intel Xeon).", "NumPy and SciPy, dipolar sum over the spin density: 5 s on 8 vCPUs (Intel Xeon).", "r²SCAN single point with force-theorem magnetic anisotropy, continued from the converged state, 2 runs (8 atoms, 360 k-points, spin-polarised): 8.6 min (2,880-point k-mesh for the non-self-consistent bands) and 33 min (9,720-point k-mesh for the non-self-consistent bands) on 8 vCPUs (Intel Xeon).", "Together these used 5.7 vCPU-hours."]}}